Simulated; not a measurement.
{"material": "amorphous SnO₂ on GaN", "family": "amorphous insulators on GaN and silicon carbide", "design": {"channel": "GaN", "host": "Sn", "guest": null, "share": 0.5, "nitrogen": 0}, "what": "one periodic stack of amorphous SnO₂ and GaN(0001), with two interfaces", "formula": "Ga120Sn38H18N120O85", "method": "Quenched from the melt with the learned potential PET-MAD, and partly relaxed in r²SCAN with the channel's inner planes held. The barriers use this stack's line-up, HSE06 edges for the channel, and dielectric-dependent PBE0 edges for the vibrating glass. The channel is two mirrored halves, whose backs are capped with hydrogen and face each other across a gap.", "check_against_measurements": {"summary": "Barriers for holes were compared with 18 photoemission values from three groups, mostly of simple oxides on GaN. A change of insulator within one group's values was 0.63 eV off, against 1.03 eV for predicting no change, but among the metal oxides alone it was hardly better than predicting no change. Barriers for electrons failed the same check (1.6 eV off, no better than no change), and oxynitrides, the interface's own dipole and the other properties are unchecked.", "properties": {"barrier for holes": {"bar": "missed, with an error in a change of 0.63 eV, where 0.5 was allowed and predicting no change gives 1.03", "least_change_taken_as_resolved": "0.65 eV"}}, "failed": {"barrier for electrons": "an error in a change of 1.63 eV, against a bar of 0.50 and 1.60 for predicting no change"}}, "known_limit": "Against 12 measured cases on GaN and SiC, ten of this method's conduction edges were within about 0.8 eV, as often high as low. MgO's was about 3 eV too low, and that of an oxide of Al and Ti 1.5 eV too high. So a change in the barrier for electrons between insulators was no better than predicting none.", "caveats": ["By our own rule, a cell is partly crystallised if its cations' strongest Bragg peak is over half a perfect crystal's. Glassy ones have 0.15 to 0.4 of it, and some lie between.", "The hybrid's gaps of these glasses can miss those of real films by about 2 eV either way. Silica's is 9.9 eV against a measured 8.9 (Afanas'ev and Stesmans, 2000), and MgO's barriers on GaN are 2.3 eV for holes and 0.1 for electrons, against a measured 1.2 and 2.8 (Supardan and colleagues, 2019)."], "quench_ps": 14.1, "partly_crystallised": false, "strongest_bragg_peak_of_the_cations": 0.355, "barriers_ev": {"electrons": -1.617, "holes": 1.351}, "r2scan_gap_at_one_k_point_ev": 1.193, "largest_force_left_ev_angstrom": 0.08, "structure_from_learned_potential": {"lattice_angstrom": [[9.567, 5.524, 0.0], [-9.567, 5.524, 0.0], [0.0, 0.0, 46.887]], "sites_fractional": [["Ga", 0.9955, 0.5009, 0.5998], ["Ga", 0.1642, 0.8332, 0.5986], ["Ga", 0.9937, 0.0015, 0.5986], ["Ga", 0.1631, 0.3344, 0.5976], ["Ga", 0.3289, 0.6653, 0.6005], ["Ga", 0.3299, 0.1662, 0.5976], ["Ga", 0.495, 0.4991, 0.5993], ["Ga", 0.6604, 0.833, 0.5984], ["Ga", 0.4946, 0.9963, 0.598], ["Ga", 0.6624, 0.3331, 0.5992], ["Ga", 0.8296, 0.6682, 0.5977], ["Ga", 0.8276, 0.1668, 0.5985], ["N", 0.1616, 0.665, 0.5852], ["N", 0.3288, 0.9989, 0.5844], ["N", 0.1627, 0.166, 0.5846], ["N", 0.329, 0.501, 0.5847], ["N", 0.4933, 0.8307, 0.5846], ["N", 0.4979, 0.3329, 0.5845], ["N", 0.6621, 0.6657, 0.5847], ["N", 0.8276, 0.0012, 0.5841], ["N", 0.6607, 0.1655, 0.5849], ["N", 0.8283, 0.4993, 0.5852], ["N", 0.9989, 0.8363, 0.5848], ["N", 0.996, 0.3354, 0.585], ["Ga", 0.1663, 0.6661, 0.5438], ["Ga", 0.3326, 0.9997, 0.5431], ["Ga", 0.166, 0.1663, 0.5432], ["Ga", 0.3331, 0.5008, 0.5435], ["Ga", 0.4989, 0.8326, 0.5434], ["Ga", 0.5002, 0.3337, 0.5433], ["Ga", 0.6658, 0.6663, 0.5434], ["Ga", 0.8325, 0.0002, 0.5431], ["Ga", 0.6659, 0.1665, 0.5434], ["Ga", 0.8328, 0.4997, 0.5435], ["Ga", 0.0005, 0.8342, 0.5434], ["Ga", 0.9995, 0.334, 0.5435], ["N", 0.0, 0.5, 0.5294], ["N", 0.1667, 0.8333, 0.5294], ["N", 0.0, 0.0, 0.5294], ["N", 0.1667, 0.3333, 0.5294], ["N", 0.3333, 0.6667, 0.5294], ["N", 0.3333, 0.1667, 0.5294], ["N", 0.5, 0.5, 0.5294], ["N", 0.6667, 0.8333, 0.5294], ["N", 0.5, 0.0, 0.5294], ["N", 0.6667, 0.3333, 0.5294], ["N", 0.8333, 0.6667, 0.5294], ["N", 0.8333, 0.1667, 0.5294], ["Ga", 0.0, 0.5, 0.4876], ["Ga", 0.1667, 0.8333, 0.4876], ["Ga", 0.0, 0.0, 0.4876], ["Ga", 0.1667, 0.3333, 0.4876], ["Ga", 0.3333, 0.6667, 0.4876], ["Ga", 0.3333, 0.1667, 0.4876], ["Ga", 0.5, 0.5, 0.4876], ["Ga", 0.6667, 0.8333, 0.4876], ["Ga", 0.5, 0.0, 0.4876], ["Ga", 0.6667, 0.3333, 0.4876], ["Ga", 0.8333, 0.6667, 0.4876], ["Ga", 0.8333, 0.1667, 0.4876], ["N", 0.1667, 0.6667, 0.474], ["N", 0.3333, 1.0, 0.474], ["N", 0.1667, 0.1667, 0.474], ["N", 0.3333, 0.5, 0.474], ["N", 0.5, 0.8333, 0.474], ["N", 0.5, 0.3333, 0.474], ["N", 0.6667, 0.6667, 0.474], ["N", 0.8333, 1.0, 0.474], ["N", 0.6667, 0.1667, 0.474], ["N", 0.8333, 0.5, 0.474], ["N", 0.0, 0.8333, 0.474], ["N", 1.0, 0.3333, 0.474], ["Ga", 0.1667, 0.6667, 0.4322], ["Ga", 0.3333, 1.0, 0.4322], ["Ga", 0.1667, 0.1667, 0.4322], ["Ga", 0.3333, 0.5, 0.4322], ["Ga", 0.5, 0.8333, 0.4322], ["Ga", 0.5, 0.3333, 0.4322], ["Ga", 0.6667, 0.6667, 0.4322], ["Ga", 0.8333, 1.0, 0.4322], ["Ga", 0.6667, 0.1667, 0.4322], ["Ga", 0.8333, 0.5, 0.4322], ["Ga", 0.0, 0.8333, 0.4322], ["Ga", 1.0, 0.3333, 0.4322], ["N", 0.0, 0.5, 0.4186], ["N", 0.1667, 0.8333, 0.4186], ["N", 0.0, 0.0, 0.4186], ["N", 0.1667, 0.3333, 0.4186], ["N", 0.3333, 0.6667, 0.4186], ["N", 0.3333, 0.1667, 0.4186], ["N", 0.5, 0.5, 0.4186], ["N", 0.6667, 0.8333, 0.4186], ["N", 0.5, 0.0, 0.4186], ["N", 0.6667, 0.3333, 0.4186], ["N", 0.8333, 0.6667, 0.4186], ["N", 0.8333, 0.1667, 0.4186], ["Ga", 0.0, 0.5, 0.3768], ["Ga", 0.1667, 0.8333, 0.3768], ["Ga", 0.0, 0.0, 0.3768], ["Ga", 0.1667, 0.3333, 0.3768], ["Ga", 0.3333, 0.6667, 0.3768], ["Ga", 0.3333, 0.1667, 0.3768], ["Ga", 0.5, 0.5, 0.3768], ["Ga", 0.6667, 0.8333, 0.3768], ["Ga", 0.5, 0.0, 0.3768], ["Ga", 0.6667, 0.3333, 0.3768], ["Ga", 0.8333, 0.6667, 0.3768], ["Ga", 0.8333, 0.1667, 0.3768], ["N", 0.1667, 0.6667, 0.3632], ["N", 0.3333, 1.0, 0.3632], ["N", 0.1667, 0.1667, 0.3632], ["N", 0.3333, 0.5, 0.3632], ["N", 0.5, 0.8333, 0.3632], ["N", 0.5, 0.3333, 0.3632], ["N", 0.6667, 0.6667, 0.3632], ["N", 0.8333, 1.0, 0.3632], ["N", 0.6667, 0.1667, 0.3632], ["N", 0.8333, 0.5, 0.3632], ["N", 0.0, 0.8333, 0.3632], ["N", 1.0, 0.3333, 0.3632], ["H", 0.3333, 1.0, 0.3414], ["H", 0.1667, 0.1667, 0.3414], ["H", 0.3333, 0.5, 0.3414], ["H", 0.5, 0.8333, 0.3414], ["H", 0.6667, 0.6667, 0.3414], ["H", 0.6667, 0.1667, 0.3414], ["H", 0.8333, 0.5, 0.3414], ["H", 0.0, 0.8333, 0.3414], ["H", 1.0, 0.3333, 0.3414], ["Ga", 0.9986, 0.4955, 0.0006], ["Ga", 0.1675, 0.8277, 0.0001], ["Ga", 0.0043, 0.0036, 0.9997], ["Ga", 0.1695, 0.3318, 0.9991], ["Ga", 0.333, 0.6607, 0.001], ["Ga", 0.3369, 0.1633, 0.999], ["Ga", 0.502, 0.4995, 0.9989], ["Ga", 0.6665, 0.8309, 0.9996], ["Ga", 0.4979, 0.9924, 0.9994], ["Ga", 0.6639, 0.3326, 0.9997], ["Ga", 0.8337, 0.6657, 0.0014], ["Ga", 0.8308, 0.1624, 0.0006], ["N", 0.1643, 0.6603, 0.0146], ["N", 0.3337, 0.9941, 0.0136], ["N", 0.1705, 0.1649, 0.0135], ["N", 0.3349, 0.4948, 0.0141], ["N", 0.5025, 0.8308, 0.0142], ["N", 0.4997, 0.3318, 0.0137], ["N", 0.6689, 0.668, 0.0141], ["N", 0.8344, 0.9984, 0.0137], ["N", 0.6636, 0.1639, 0.0128], ["N", 0.8312, 0.4978, 0.0141], ["N", 0.0025, 0.8347, 0.0131], ["N", 0.9986, 0.3287, 0.0135], ["Ga", 0.1664, 0.6658, 0.0555], ["Ga", 0.3335, 0.9994, 0.0549], ["Ga", 0.1676, 0.1667, 0.0548], ["Ga", 0.3337, 0.499, 0.055], ["Ga", 0.5006, 0.8332, 0.0553], ["Ga", 0.4998, 0.3334, 0.0549], ["Ga", 0.6665, 0.6669, 0.0552], ["Ga", 0.8335, 0.9996, 0.0552], ["Ga", 0.6659, 0.1662, 0.0548], ["Ga", 0.8329, 0.4995, 0.0554], ["Ga", 0.0008, 0.8341, 0.055], ["Ga", 0.0004, 0.3329, 0.055], ["N", 0.0, 0.5, 0.069], ["N", 0.1667, 0.8333, 0.069], ["N", 0.0, 0.0, 0.069], ["N", 0.1667, 0.3333, 0.069], ["N", 0.3333, 0.6667, 0.069], ["N", 0.3333, 0.1667, 0.069], ["N", 0.5, 0.5, 0.069], ["N", 0.6667, 0.8333, 0.069], ["N", 0.5, 0.0, 0.069], ["N", 0.6667, 0.3333, 0.069], ["N", 0.8333, 0.6667, 0.069], ["N", 0.8333, 0.1667, 0.069], ["Ga", 0.0, 0.5, 0.1108], ["Ga", 0.1667, 0.8333, 0.1108], ["Ga", 0.0, 0.0, 0.1108], ["Ga", 0.1667, 0.3333, 0.1108], ["Ga", 0.3333, 0.6667, 0.1108], ["Ga", 0.3333, 0.1667, 0.1108], ["Ga", 0.5, 0.5, 0.1108], ["Ga", 0.6667, 0.8333, 0.1108], ["Ga", 0.5, 0.0, 0.1108], ["Ga", 0.6667, 0.3333, 0.1108], ["Ga", 0.8333, 0.6667, 0.1108], ["Ga", 0.8333, 0.1667, 0.1108], ["N", 0.1667, 0.6667, 0.1244], ["N", 0.3333, 1.0, 0.1244], ["N", 0.1667, 0.1667, 0.1244], ["N", 0.3333, 0.5, 0.1244], ["N", 0.5, 0.8333, 0.1244], ["N", 0.5, 0.3333, 0.1244], ["N", 0.6667, 0.6667, 0.1244], ["N", 0.8333, 1.0, 0.1244], ["N", 0.6667, 0.1667, 0.1244], ["N", 0.8333, 0.5, 0.1244], ["N", 0.0, 0.8333, 0.1244], ["N", 1.0, 0.3333, 0.1244], ["Ga", 0.1667, 0.6667, 0.1662], ["Ga", 0.3333, 1.0, 0.1662], ["Ga", 0.1667, 0.1667, 0.1662], ["Ga", 0.3333, 0.5, 0.1662], ["Ga", 0.5, 0.8333, 0.1662], ["Ga", 0.5, 0.3333, 0.1662], ["Ga", 0.6667, 0.6667, 0.1662], ["Ga", 0.8333, 1.0, 0.1662], ["Ga", 0.6667, 0.1667, 0.1662], ["Ga", 0.8333, 0.5, 0.1662], ["Ga", 0.0, 0.8333, 0.1662], ["Ga", 1.0, 0.3333, 0.1662], ["N", 0.0, 0.5, 0.1798], ["N", 0.1667, 0.8333, 0.1798], ["N", 0.0, 0.0, 0.1798], ["N", 0.1667, 0.3333, 0.1798], ["N", 0.3333, 0.6667, 0.1798], ["N", 0.3333, 0.1667, 0.1798], ["N", 0.5, 0.5, 0.1798], ["N", 0.6667, 0.8333, 0.1798], ["N", 0.5, 0.0, 0.1798], ["N", 0.6667, 0.3333, 0.1798], ["N", 0.8333, 0.6667, 0.1798], ["N", 0.8333, 0.1667, 0.1798], ["Ga", 0.0, 0.5, 0.2216], ["Ga", 0.1667, 0.8333, 0.2216], ["Ga", 0.0, 0.0, 0.2216], ["Ga", 0.1667, 0.3333, 0.2216], ["Ga", 0.3333, 0.6667, 0.2216], ["Ga", 0.3333, 0.1667, 0.2216], ["Ga", 0.5, 0.5, 0.2216], ["Ga", 0.6667, 0.8333, 0.2216], ["Ga", 0.5, 0.0, 0.2216], ["Ga", 0.6667, 0.3333, 0.2216], ["Ga", 0.8333, 0.6667, 0.2216], ["Ga", 0.8333, 0.1667, 0.2216], ["N", 0.1667, 0.6667, 0.2352], ["N", 0.3333, 1.0, 0.2352], ["N", 0.1667, 0.1667, 0.2352], ["N", 0.3333, 0.5, 0.2352], ["N", 0.5, 0.8333, 0.2352], ["N", 0.5, 0.3333, 0.2352], ["N", 0.6667, 0.6667, 0.2352], ["N", 0.8333, 1.0, 0.2352], ["N", 0.6667, 0.1667, 0.2352], ["N", 0.8333, 0.5, 0.2352], ["N", 0.0, 0.8333, 0.2352], ["N", 1.0, 0.3333, 0.2352], ["H", 0.3333, 1.0, 0.257], ["H", 0.1667, 0.1667, 0.257], ["H", 0.3333, 0.5, 0.257], ["H", 0.5, 0.8333, 0.257], ["H", 0.6667, 0.6667, 0.257], ["H", 0.6667, 0.1667, 0.257], ["H", 0.8333, 0.5, 0.257], ["H", 0.0, 0.8333, 0.257], ["H", 1.0, 0.3333, 0.257], ["O", 0.1689, 0.8217, 0.6385], ["Sn", 0.3321, 0.8113, 0.6632], ["O", 0.6327, 0.1455, 0.9175], ["O", 0.9901, 0.1996, 0.8408], ["O", 0.4646, 0.231, 0.7528], ["O", 0.0697, 0.7356, 0.8648], ["O", 0.6924, 0.0496, 0.7402], ["O", 0.9685, 0.5091, 0.6393], ["O", 0.5114, 0.4763, 0.7356], ["O", 0.6588, 0.3145, 0.6394], ["O", 0.9638, 0.3154, 0.6862], ["O", 0.478, 0.0671, 0.7979], ["O", 0.2006, 0.4441, 0.7941], ["Sn", 0.187, 0.325, 0.827], ["O", 0.7497, 0.4249, 0.7932], ["Sn", 0.0096, 0.1958, 0.9365], ["O", 0.1916, 0.249, 0.7423], ["Sn", 0.9365, 0.5075, 0.7687], ["Sn", 0.1668, 0.4037, 0.7529], ["O", 0.1603, 0.7412, 0.6923], ["O", 0.5375, 0.5268, 0.9615], ["O", 0.8163, 0.9307, 0.7973], ["O", 0.9992, 0.8105, 0.9147], ["O", 0.6498, 0.8335, 0.6368], ["Sn", 0.9821, 0.1775, 0.6616], ["Sn", 0.3213, 0.3126, 0.8933], ["Sn", 0.8037, 0.6571, 0.7144], ["O", 0.3434, 0.145, 0.9613], ["O", 0.8495, 0.6977, 0.6366], ["O", 0.7277, 0.692, 0.9099], ["O", 0.3713, 0.5038, 0.9044], ["Sn", 0.4464, 0.1401, 0.9285], ["Sn", 0.445, 0.9451, 0.8311], ["O", 0.6653, 0.6583, 0.6853], ["O", 0.9425, 0.0139, 0.7502], ["Sn", 0.592, 0.4444, 0.7722], ["O", 0.6176, 0.9473, 0.839], ["O", 0.5454, 0.8051, 0.7831], ["Sn", 0.3606, 0.271, 0.7227], ["O", 0.478, 0.4842, 0.6372], ["Sn", 0.3999, 0.6497, 0.8772], ["O", 0.1054, 0.197, 0.9], ["Sn", 0.0247, 0.0099, 0.7111], ["O", 0.1615, 0.3201, 0.9609], ["Sn", 0.0159, 0.9581, 0.7866], ["O", 0.9917, 0.559, 0.8121], ["O", 0.1655, 0.7945, 0.9616], ["Sn", 0.8843, 0.7517, 0.8761], ["Sn", 0.728, 0.9135, 0.7589], ["O", 0.8387, 0.0021, 0.9125], ["Sn", 0.8077, 0.322, 0.9355], ["O", 0.5114, 0.342, 0.9114], ["Sn", 0.1815, 0.8517, 0.7323], ["O", 0.4376, 0.3444, 0.7999], ["O", 0.1324, 0.6728, 0.757], ["Sn", 0.3248, 0.3389, 0.6592], ["O", 0.9618, 0.0057, 0.6372], ["O", 0.9748, 0.3691, 0.752], ["O", 0.9937, 0.0153, 0.9594], ["O", 0.9361, 0.2933, 0.9124], ["Sn", 0.3512, 0.1408, 0.7913], ["O", 0.9784, 0.8056, 0.7362], ["O", 0.2176, 0.0413, 0.7173], ["O", 0.8372, 0.1948, 0.6374], ["Sn", 0.3464, 0.741, 0.77], ["Sn", 0.6541, 0.7983, 0.8236], ["O", 0.4466, 0.284, 0.6851], ["Sn", 0.8246, 0.6024, 0.8173], ["O", 0.3388, 0.4493, 0.6952], ["O", 0.3281, 0.0171, 0.8464], ["O", 0.6586, 0.3339, 0.9596], ["O", 0.9469, 0.82, 0.6844], ["O", 0.3908, 0.9869, 0.6882], ["Sn", 0.4961, 0.629, 0.7104], ["O", 0.6764, 0.6306, 0.7976], ["O", 0.2958, 0.1234, 0.9007], ["Sn", 0.1528, 0.6434, 0.84], ["O", 0.3152, 0.6606, 0.6393], ["Sn", 0.8245, 0.345, 0.6663], ["O", 0.3376, 0.1732, 0.6371], ["O", 0.481, 0.8007, 0.6944], ["O", 0.2964, 0.7652, 0.8091], ["O", 0.6483, 0.1806, 0.6873], ["Sn", 0.9999, 0.6856, 0.6616], ["Sn", 0.3248, 0.777, 0.9372], ["O", 0.1409, 0.179, 0.6839], ["O", 0.1591, 0.6497, 0.9138], ["O", 0.4702, 0.9886, 0.6373], ["O", 0.8155, 0.1537, 0.9601], ["O", 0.853, 0.5336, 0.6874], ["Sn", 0.5486, 0.9983, 0.7119], ["O", 0.3806, 0.8925, 0.7416], ["Sn", 0.6487, 0.9753, 0.9324], ["O", 0.1934, 0.9634, 0.7719], ["Sn", 0.487, 0.1562, 0.6604], ["O", 0.9637, 0.4797, 0.9618], ["O", 0.0474, 0.9551, 0.8696], ["O", 0.3437, 0.6531, 0.9634], ["Sn", 0.0083, 0.6499, 0.9363], ["O", 0.3343, 0.5937, 0.7427], ["O", 0.7839, 0.5281, 0.7462], ["O", 0.1637, 0.141, 0.8039], ["Sn", 0.2145, 0.9338, 0.8808], ["O", 0.8588, 0.9986, 0.6885], ["O", 0.7983, 0.8659, 0.858], ["Sn", 0.9497, 0.0671, 0.8713], ["O", 0.1556, 0.3161, 0.6369], ["O", 0.4931, 0.9641, 0.9596], ["Sn", 0.8525, 0.8434, 0.9383], ["O", 0.8471, 0.6774, 0.9611], ["O", 0.4953, 0.8056, 0.9115], ["Sn", 0.7969, 0.8308, 0.6587], ["O", 0.3145, 0.3052, 0.852], ["O", 0.8229, 0.4996, 0.9172], ["O", 0.3329, 0.7802, 0.863], ["O", 0.3395, 0.9372, 0.9132], ["O", 0.5142, 0.6427, 0.8462], ["O", 0.6816, 0.7484, 0.7347], ["O", 0.2084, 0.5046, 0.852], ["Sn", 0.652, 0.5075, 0.9333], ["O", 0.7719, 0.5734, 0.8571], ["O", 0.6941, 0.854, 0.9596], ["O", 0.9711, 0.7992, 0.8117]]}, "structure_after_r2scan": {"lattice_angstrom": [[9.567, 5.524, 0.0], [-9.567, 5.524, 0.0], [0.0, 0.0, 46.887]], "sites_fractional": [["Ga", 0.0003, 0.503, 0.5991], ["Ga", 0.1689, 0.8356, 0.5981], ["Ga", 0.999, 0.0041, 0.5979], ["Ga", 0.1678, 0.3365, 0.5973], ["Ga", 0.3335, 0.6677, 0.6001], ["Ga", 0.3345, 0.1682, 0.5975], ["Ga", 0.4998, 0.5014, 0.5989], ["Ga", 0.6654, 0.8353, 0.5983], ["Ga", 0.4998, 0.9992, 0.5975], ["Ga", 0.6674, 0.3354, 0.5987], ["Ga", 0.8346, 0.6703, 0.5974], ["Ga", 0.8324, 0.1689, 0.5983], ["N", 0.1662, 0.6673, 0.5851], ["N", 0.3335, 0.0013, 0.5845], ["N", 0.1677, 0.1685, 0.5846], ["N", 0.3334, 0.5032, 0.5848], ["N", 0.4982, 0.833, 0.5847], ["N", 0.5021, 0.3348, 0.5846], ["N", 0.6669, 0.668, 0.5849], ["N", 0.8321, 0.0033, 0.5842], ["N", 0.6658, 0.1679, 0.5849], ["N", 0.833, 0.5016, 0.5851], ["N", 0.0033, 0.8384, 0.5847], ["N", 0.0004, 0.3371, 0.585], ["Ga", 0.1668, 0.6664, 0.5435], ["Ga", 0.3331, 1.0, 0.5429], ["Ga", 0.1666, 0.1666, 0.543], ["Ga", 0.3336, 0.501, 0.5433], ["Ga", 0.4994, 0.8328, 0.5432], ["Ga", 0.5007, 0.3339, 0.5432], ["Ga", 0.6662, 0.6666, 0.5433], ["Ga", 0.8328, 0.0004, 0.543], ["Ga", 0.6664, 0.1667, 0.5432], ["Ga", 0.8332, 0.4999, 0.5433], ["Ga", 0.0008, 0.8344, 0.5431], ["Ga", 0.0, 0.3341, 0.5432], ["N", 0.0, 0.5, 0.5294], ["N", 0.1667, 0.8333, 0.5294], ["N", 0.0, 0.0, 0.5294], ["N", 0.1667, 0.3333, 0.5294], ["N", 0.3333, 0.6667, 0.5294], ["N", 0.3333, 0.1667, 0.5294], ["N", 0.5, 0.5, 0.5294], ["N", 0.6667, 0.8333, 0.5294], ["N", 0.5, 0.0, 0.5294], ["N", 0.6667, 0.3333, 0.5294], ["N", 0.8333, 0.6667, 0.5294], ["N", 0.8333, 0.1667, 0.5294], ["Ga", 0.0, 0.5, 0.4876], ["Ga", 0.1667, 0.8333, 0.4876], ["Ga", 0.0, 0.0, 0.4876], ["Ga", 0.1667, 0.3333, 0.4876], ["Ga", 0.3333, 0.6667, 0.4876], ["Ga", 0.3333, 0.1667, 0.4876], ["Ga", 0.5, 0.5, 0.4876], ["Ga", 0.6667, 0.8333, 0.4876], ["Ga", 0.5, 0.0, 0.4876], ["Ga", 0.6667, 0.3333, 0.4876], ["Ga", 0.8333, 0.6667, 0.4876], ["Ga", 0.8333, 0.1667, 0.4876], ["N", 0.1667, 0.6667, 0.474], ["N", 0.3333, 1.0, 0.474], ["N", 0.1667, 0.1667, 0.474], ["N", 0.3333, 0.5, 0.474], ["N", 0.5, 0.8333, 0.474], ["N", 0.5, 0.3333, 0.474], ["N", 0.6667, 0.6667, 0.474], ["N", 0.8333, 1.0, 0.474], ["N", 0.6667, 0.1667, 0.474], ["N", 0.8333, 0.5, 0.474], ["N", 0.0, 0.8333, 0.474], ["N", 1.0, 0.3333, 0.474], ["Ga", 0.1667, 0.6667, 0.4322], ["Ga", 0.3333, 1.0, 0.4322], ["Ga", 0.1667, 0.1667, 0.4322], ["Ga", 0.3333, 0.5, 0.4322], ["Ga", 0.5, 0.8333, 0.4322], ["Ga", 0.5, 0.3333, 0.4322], ["Ga", 0.6667, 0.6667, 0.4322], ["Ga", 0.8333, 1.0, 0.4322], ["Ga", 0.6667, 0.1667, 0.4322], ["Ga", 0.8333, 0.5, 0.4322], ["Ga", 0.0, 0.8333, 0.4322], ["Ga", 1.0, 0.3333, 0.4322], ["N", 0.0, 0.5, 0.4186], ["N", 0.1667, 0.8333, 0.4186], ["N", 0.0, 0.0, 0.4186], ["N", 0.1667, 0.3333, 0.4186], ["N", 0.3333, 0.6667, 0.4186], ["N", 0.3333, 0.1667, 0.4186], ["N", 0.5, 0.5, 0.4186], ["N", 0.6667, 0.8333, 0.4186], ["N", 0.5, 0.0, 0.4186], ["N", 0.6667, 0.3333, 0.4186], ["N", 0.8333, 0.6667, 0.4186], ["N", 0.8333, 0.1667, 0.4186], ["Ga", 0.0, 0.5, 0.3768], ["Ga", 0.1667, 0.8333, 0.3768], ["Ga", 0.0, 0.0, 0.3768], ["Ga", 0.1667, 0.3333, 0.3768], ["Ga", 0.3333, 0.6667, 0.3768], ["Ga", 0.3333, 0.1667, 0.3768], ["Ga", 0.5, 0.5, 0.3768], ["Ga", 0.6667, 0.8333, 0.3768], ["Ga", 0.5, 0.0, 0.3768], ["Ga", 0.6667, 0.3333, 0.3768], ["Ga", 0.8333, 0.6667, 0.3768], ["Ga", 0.8333, 0.1667, 0.3768], ["N", 0.1667, 0.6667, 0.3632], ["N", 0.3333, 1.0, 0.3632], ["N", 0.1667, 0.1667, 0.3632], ["N", 0.3333, 0.5, 0.3632], ["N", 0.5, 0.8333, 0.3632], ["N", 0.5, 0.3333, 0.3632], ["N", 0.6667, 0.6667, 0.3632], ["N", 0.8333, 1.0, 0.3632], ["N", 0.6667, 0.1667, 0.3632], ["N", 0.8333, 0.5, 0.3632], ["N", 0.0, 0.8333, 0.3632], ["N", 1.0, 0.3333, 0.3632], ["H", 0.3333, 1.0, 0.3414], ["H", 0.1667, 0.1667, 0.3414], ["H", 0.3333, 0.5, 0.3414], ["H", 0.5, 0.8333, 0.3414], ["H", 0.6667, 0.6667, 0.3414], ["H", 0.6667, 0.1667, 0.3414], ["H", 0.8333, 0.5, 0.3414], ["H", 0.0, 0.8333, 0.3414], ["H", 1.0, 0.3333, 0.3414], ["Ga", 0.9995, 0.4972, 0.0009], ["Ga", 0.1686, 0.8295, 0.0004], ["Ga", 0.0057, 0.0058, 0.0], ["Ga", 0.1706, 0.3339, 0.9995], ["Ga", 0.3345, 0.6629, 0.0009], ["Ga", 0.3381, 0.1651, 0.9991], ["Ga", 0.5037, 0.5014, 0.9991], ["Ga", 0.6684, 0.8335, 0.9999], ["Ga", 0.4994, 0.9945, 0.9999], ["Ga", 0.6648, 0.3338, 0.9998], ["Ga", 0.835, 0.6675, 0.0016], ["Ga", 0.8322, 0.1646, 0.0009], ["N", 0.1656, 0.662, 0.0145], ["N", 0.3349, 0.9959, 0.0135], ["N", 0.172, 0.1669, 0.0134], ["N", 0.3365, 0.4973, 0.0138], ["N", 0.5039, 0.8326, 0.0141], ["N", 0.501, 0.3335, 0.0136], ["N", 0.6702, 0.67, 0.0139], ["N", 0.8359, 0.0007, 0.0137], ["N", 0.6651, 0.1657, 0.0128], ["N", 0.8321, 0.4993, 0.0139], ["N", 0.0035, 0.8364, 0.013], ["N", 0.9996, 0.3305, 0.0135], ["Ga", 0.1666, 0.666, 0.0556], ["Ga", 0.3337, 0.9997, 0.0551], ["Ga", 0.1678, 0.167, 0.055], ["Ga", 0.3339, 0.4992, 0.0551], ["Ga", 0.5007, 0.8333, 0.0554], ["Ga", 0.4999, 0.3336, 0.0551], ["Ga", 0.6665, 0.667, 0.0554], ["Ga", 0.8335, 0.9997, 0.0554], ["Ga", 0.666, 0.1665, 0.0551], ["Ga", 0.8329, 0.4996, 0.0555], ["Ga", 0.0009, 0.8343, 0.0552], ["Ga", 0.0004, 0.3331, 0.0553], ["N", 0.0, 0.5, 0.069], ["N", 0.1667, 0.8333, 0.069], ["N", 0.0, 0.0, 0.069], ["N", 0.1667, 0.3333, 0.069], ["N", 0.3333, 0.6667, 0.069], ["N", 0.3333, 0.1667, 0.069], ["N", 0.5, 0.5, 0.069], ["N", 0.6667, 0.8333, 0.069], ["N", 0.5, 0.0, 0.069], ["N", 0.6667, 0.3333, 0.069], ["N", 0.8333, 0.6667, 0.069], ["N", 0.8333, 0.1667, 0.069], ["Ga", 0.0, 0.5, 0.1108], ["Ga", 0.1667, 0.8333, 0.1108], ["Ga", 0.0, 0.0, 0.1108], ["Ga", 0.1667, 0.3333, 0.1108], ["Ga", 0.3333, 0.6667, 0.1108], ["Ga", 0.3333, 0.1667, 0.1108], ["Ga", 0.5, 0.5, 0.1108], ["Ga", 0.6667, 0.8333, 0.1108], ["Ga", 0.5, 0.0, 0.1108], ["Ga", 0.6667, 0.3333, 0.1108], ["Ga", 0.8333, 0.6667, 0.1108], ["Ga", 0.8333, 0.1667, 0.1108], ["N", 0.1667, 0.6667, 0.1244], ["N", 0.3333, 1.0, 0.1244], ["N", 0.1667, 0.1667, 0.1244], ["N", 0.3333, 0.5, 0.1244], ["N", 0.5, 0.8333, 0.1244], ["N", 0.5, 0.3333, 0.1244], ["N", 0.6667, 0.6667, 0.1244], ["N", 0.8333, 1.0, 0.1244], ["N", 0.6667, 0.1667, 0.1244], ["N", 0.8333, 0.5, 0.1244], ["N", 0.0, 0.8333, 0.1244], ["N", 1.0, 0.3333, 0.1244], ["Ga", 0.1667, 0.6667, 0.1662], ["Ga", 0.3333, 1.0, 0.1662], ["Ga", 0.1667, 0.1667, 0.1662], ["Ga", 0.3333, 0.5, 0.1662], ["Ga", 0.5, 0.8333, 0.1662], ["Ga", 0.5, 0.3333, 0.1662], ["Ga", 0.6667, 0.6667, 0.1662], ["Ga", 0.8333, 1.0, 0.1662], ["Ga", 0.6667, 0.1667, 0.1662], ["Ga", 0.8333, 0.5, 0.1662], ["Ga", 0.0, 0.8333, 0.1662], ["Ga", 1.0, 0.3333, 0.1662], ["N", 0.0, 0.5, 0.1798], ["N", 0.1667, 0.8333, 0.1798], ["N", 0.0, 0.0, 0.1798], ["N", 0.1667, 0.3333, 0.1798], ["N", 0.3333, 0.6667, 0.1798], ["N", 0.3333, 0.1667, 0.1798], ["N", 0.5, 0.5, 0.1798], ["N", 0.6667, 0.8333, 0.1798], ["N", 0.5, 0.0, 0.1798], ["N", 0.6667, 0.3333, 0.1798], ["N", 0.8333, 0.6667, 0.1798], ["N", 0.8333, 0.1667, 0.1798], ["Ga", 0.0, 0.5, 0.2216], ["Ga", 0.1667, 0.8333, 0.2216], ["Ga", 0.0, 0.0, 0.2216], ["Ga", 0.1667, 0.3333, 0.2216], ["Ga", 0.3333, 0.6667, 0.2216], ["Ga", 0.3333, 0.1667, 0.2216], ["Ga", 0.5, 0.5, 0.2216], ["Ga", 0.6667, 0.8333, 0.2216], ["Ga", 0.5, 0.0, 0.2216], ["Ga", 0.6667, 0.3333, 0.2216], ["Ga", 0.8333, 0.6667, 0.2216], ["Ga", 0.8333, 0.1667, 0.2216], ["N", 0.1667, 0.6667, 0.2352], ["N", 0.3333, 1.0, 0.2352], ["N", 0.1667, 0.1667, 0.2352], ["N", 0.3333, 0.5, 0.2352], ["N", 0.5, 0.8333, 0.2352], ["N", 0.5, 0.3333, 0.2352], ["N", 0.6667, 0.6667, 0.2352], ["N", 0.8333, 1.0, 0.2352], ["N", 0.6667, 0.1667, 0.2352], ["N", 0.8333, 0.5, 0.2352], ["N", 0.0, 0.8333, 0.2352], ["N", 1.0, 0.3333, 0.2352], ["H", 0.3333, 1.0, 0.257], ["H", 0.1667, 0.1667, 0.257], ["H", 0.3333, 0.5, 0.257], ["H", 0.5, 0.8333, 0.257], ["H", 0.6667, 0.6667, 0.257], ["H", 0.6667, 0.1667, 0.257], ["H", 0.8333, 0.5, 0.257], ["H", 0.0, 0.8333, 0.257], ["H", 1.0, 0.3333, 0.257], ["O", 0.1793, 0.8261, 0.6382], ["Sn", 0.3435, 0.8186, 0.6628], ["O", 0.6389, 0.1517, 0.9173], ["O", 0.0042, 0.2081, 0.8406], ["O", 0.4826, 0.2427, 0.7526], ["O", 0.0834, 0.7475, 0.8643], ["O", 0.7076, 0.0564, 0.7396], ["O", 0.9789, 0.5129, 0.639], ["O", 0.5296, 0.4878, 0.7355], ["O", 0.6697, 0.3191, 0.6391], ["O", 0.9747, 0.3198, 0.686], ["O", 0.4945, 0.0808, 0.7978], ["O", 0.2161, 0.4553, 0.7939], ["Sn", 0.2003, 0.3368, 0.827], ["O", 0.7664, 0.4365, 0.7932], ["Sn", 0.0144, 0.201, 0.9366], ["O", 0.2113, 0.2613, 0.7429], ["Sn", 0.9543, 0.5194, 0.7688], ["Sn", 0.1838, 0.4147, 0.7527], ["O", 0.1738, 0.7475, 0.692], ["O", 0.5378, 0.5266, 0.9614], ["O", 0.8333, 0.9422, 0.797], ["O", 0.0044, 0.8163, 0.915], ["O", 0.6617, 0.8378, 0.637], ["Sn", 0.9923, 0.1815, 0.6613], ["Sn", 0.3315, 0.3221, 0.8934], ["Sn", 0.8201, 0.6653, 0.7138], ["O", 0.3481, 0.1517, 0.9611], ["O", 0.8611, 0.7017, 0.6364], ["O", 0.7332, 0.6978, 0.9096], ["O", 0.3832, 0.514, 0.904], ["Sn", 0.4551, 0.1495, 0.929], ["Sn", 0.46, 0.958, 0.8308], ["O", 0.6799, 0.6634, 0.685], ["O", 0.9607, 0.0241, 0.7497], ["Sn", 0.6098, 0.4565, 0.7721], ["O", 0.6332, 0.9607, 0.8379], ["O", 0.562, 0.8139, 0.7824], ["Sn", 0.378, 0.2825, 0.7225], ["O", 0.4865, 0.4888, 0.6371], ["Sn", 0.4133, 0.6612, 0.8772], ["O", 0.1146, 0.207, 0.9002], ["Sn", 0.0394, 0.0147, 0.7104], ["O", 0.163, 0.3266, 0.9612], ["Sn", 0.0343, 0.9723, 0.7864], ["O", 0.0089, 0.5712, 0.812], ["O", 0.169, 0.8, 0.9615], ["Sn", 0.894, 0.7608, 0.8765], ["Sn", 0.7462, 0.9231, 0.7585], ["O", 0.845, 0.0083, 0.9124], ["Sn", 0.8134, 0.3276, 0.9355], ["O", 0.5211, 0.3513, 0.9112], ["Sn", 0.1993, 0.862, 0.7318], ["O", 0.4553, 0.3573, 0.7997], ["O", 0.1491, 0.6839, 0.7569], ["Sn", 0.3349, 0.343, 0.659], ["O", 0.9728, 0.011, 0.6369], ["O", 0.9921, 0.3808, 0.7519], ["O", 0.9973, 0.0197, 0.9595], ["O", 0.9428, 0.3002, 0.9123], ["Sn", 0.3676, 0.1541, 0.7907], ["O", 0.9954, 0.8145, 0.7354], ["O", 0.2339, 0.0511, 0.717], ["O", 0.846, 0.1972, 0.6375], ["Sn", 0.3626, 0.7509, 0.7699], ["Sn", 0.6679, 0.8099, 0.823], ["O", 0.4606, 0.2909, 0.685], ["Sn", 0.8418, 0.6151, 0.8171], ["O", 0.354, 0.4558, 0.6953], ["O", 0.3428, 0.029, 0.8464], ["O", 0.6619, 0.3366, 0.9594], ["O", 0.9624, 0.8267, 0.6837], ["O", 0.404, 0.9932, 0.6883], ["Sn", 0.5125, 0.6376, 0.7099], ["O", 0.692, 0.6419, 0.7977], ["O", 0.3071, 0.1335, 0.9003], ["Sn", 0.1688, 0.657, 0.84], ["O", 0.3263, 0.6674, 0.6392], ["Sn", 0.8364, 0.3498, 0.6658], ["O", 0.3477, 0.1775, 0.6372], ["O", 0.4971, 0.808, 0.6942], ["O", 0.3129, 0.7778, 0.8088], ["O", 0.6611, 0.1876, 0.6873], ["Sn", 0.0121, 0.6895, 0.6611], ["Sn", 0.3301, 0.7842, 0.9372], ["O", 0.1527, 0.1855, 0.6839], ["O", 0.1648, 0.6563, 0.9135], ["O", 0.4806, 0.9948, 0.6371], ["O", 0.8185, 0.1583, 0.9599], ["O", 0.8674, 0.5391, 0.6875], ["Sn", 0.5641, 0.0054, 0.7113], ["O", 0.3981, 0.9023, 0.7415], ["Sn", 0.6548, 0.9825, 0.933], ["O", 0.2102, 0.9758, 0.7714], ["Sn", 0.4992, 0.1626, 0.6601], ["O", 0.9676, 0.4847, 0.9617], ["O", 0.0583, 0.9643, 0.8696], ["O", 0.3455, 0.6582, 0.9632], ["Sn", 0.0136, 0.6547, 0.9364], ["O", 0.351, 0.604, 0.7425], ["O", 0.8022, 0.539, 0.746], ["O", 0.1801, 0.1547, 0.8038], ["Sn", 0.2266, 0.9448, 0.8805], ["O", 0.8713, 0.0026, 0.6884], ["O", 0.8098, 0.8752, 0.8577], ["Sn", 0.9609, 0.0759, 0.8714], ["O", 0.1652, 0.3201, 0.6369], ["O", 0.4984, 0.9704, 0.9597], ["Sn", 0.8567, 0.8483, 0.9384], ["O", 0.8485, 0.6807, 0.961], ["O", 0.503, 0.8133, 0.9116], ["Sn", 0.8106, 0.8362, 0.6581], ["O", 0.3278, 0.318, 0.8522], ["O", 0.829, 0.5049, 0.9169], ["O", 0.3486, 0.7929, 0.8627], ["O", 0.3474, 0.946, 0.9133], ["O", 0.5266, 0.6557, 0.8457], ["O", 0.6996, 0.7593, 0.7341], ["O", 0.2218, 0.5165, 0.8517], ["Sn", 0.6596, 0.5151, 0.9338], ["O", 0.787, 0.5843, 0.8567], ["O", 0.6979, 0.8581, 0.9595], ["O", 0.9889, 0.8108, 0.8106]]}, "definitions": "The barrier for holes is the channel's valence edge less the insulator's, and that for electrons is the insulator's conduction edge less the channel's. By our own rule, the glass's valence edge passes over one filled level for every 20 anions, which in oxides usually puts it 0.2 to 0.7 eV under the highest, and with nitrogen can put it further. Its conduction edge passes over up to as many empty levels that are spread over fewer than ten atoms.", "run_times": ["r²SCAN and HSE06 on the channel's crystal (4 atoms): 11 s on 16 vCPUs (Intel Xeon).", "melt, quench and vibrations of the glass with PET-MAD, 6 runs (111 atoms): 838 to 2,584 s each on 4 vCPUs (AMD EPYC, Intel Xeon).", "r²SCAN relaxation of the glass in the DFT code, 6 runs (111 atoms): 96 to 337 s each on 16 vCPUs (AMD EPYC).", "levels of the glass in the DFT code, once with HSE06 and twice with dielectric-dependent PBE0, 6 runs (111 atoms): 281 to 1,157 s each on 16 vCPUs (AMD EPYC, Intel Xeon).", "melt and quench of the insulator on the channel with PET-MAD, 10 runs (291 atoms): 908 to 3,306 s each on 16 vCPUs (AMD EPYC, Intel Xeon).", "r²SCAN relaxation of the stack in the DFT code, 10 runs (381 atoms): 415 to 918 s each on 16 vCPUs (AMD EPYC, Intel Xeon)."]}